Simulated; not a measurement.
{"formula": "Sc5Sn2Si2", "space_group": "Cmce", "property": "relaxed structure and formation energy", "method": {"name": "r²SCAN", "program": "dft", "known_error": "On alloys and other crystals with few anions or none in our tests, it missed measured formation enthalpies by 0.05 eV per atom and volumes by 1.5% on average. Its competing phases and elements may have used any of our builds. Put on one zero, their energies agreed within 0.13 meV per atom in nine of ten, but about one magnetic run in fifty ended in another state."}, "notes": ["A learned potential took the relaxation's first steps, and DFT finished it. No distortion of lower symmetry was looked for, except any that an order of spins or orbitals brings, so the crystal may be unstable against one.", "The values with spin–orbit coupling rest on a further run, with no atom moved. All the others leave it out.", "The hull is built from a list of measured and predicted phases of these elements, in the same method. Most of those were relaxed by a learned potential and then loosely by DFT, which in a few left the potential's cell as it was.", "In our tests the cohesive energies of 22 transition metals missed by 0.4 eV per atom on average, and a compound carries its elements' errors in proportion.", "The states at the Fermi level are averaged over about 0.1 eV.", "A label such as Sc1 counts that element's sites, in the structure's order.", "The formation energy is relative to hcp Sc (ferromagnetic in r²SCAN, unlike the real metal; the moments lower that metal by about 40 meV per Sc atom), grey Sn and diamond Si.", "Our list of phases has no other structure of this formula, so none was compared.", "r²SCAN puts grey tin, the reference for Sn, about 0.1 eV per atom too far below white tin, the metal (against the real difference in Mehl et al., arXiv:2010.07168). So a metal's formation energy can be about 0.1 eV too high for each Sn atom, as our fit to measured intermetallics also finds, with a wide scatter. That changes its energy above the hull only where elemental Sn is a competing phase."], "values": {"formation_energy_eV_per_atom": -0.781, "energy_above_hull_meV_per_atom": 21, "cohesive_energy_eV_per_atom": 4.78, "band_gap_eV": 0.0, "states_at_fermi_level_per_eV_per_atom": 0.35, "unenhanced_sommerfeld_coefficient_mJ_per_K2_per_mol_of_atoms": 0.84, "density_g_per_cm3": 4.46, "volume_Å3_per_atom": 21.44, "magnetic_order": "none", "formation_energy_with_spin_orbit_eV_per_atom": -0.782, "band_gap_with_spin_orbit_eV": 0.0, "states_at_fermi_level_with_spin_orbit_per_eV_per_atom": 0.36, "dimensions_of_bonding": 3, "is_polar": false, "nearest_neighbours_Å": {"Si–Si": 2.63, "Sc–Si": 2.75, "Sc–Sn": 2.93}, "neighbours": {"Sc1": "4 Si (2 at 2.88 and 2 at 2.90 Å), 2 Sn at 3.06 Å and 8 Sc (4 at 3.25 and 4 at 3.26 Å)", "Sc2": "3 Si (1 at 2.75, 1 at 2.84 and 1 at 2.86 Å), 3 Sn (1 at 2.93, 1 at 2.99 and 1 at 3.01 Å) and 4 Sc at 3.25 to 3.58 Å", "Sn": "7 Sc at 2.93 to 3.06 Å", "Si": "1 Si at 2.63 Å and 8 Sc at 2.75 to 2.90 Å"}, "shortest_distances_of_other_pairs_Å": {"Sn–Sn": 3.8}, "lowest_mixture_of_other_formulas": [{"formula": "ScSi", "space_group": "Cmcm", "share_of_atoms": 0.37, "formation_energy_eV_per_atom": -0.87, "structure_is_from": "the Materials Project"}, {"formula": "Sc5Sn3Si", "space_group": "P6_3/mcm", "share_of_atoms": 0.333, "formation_energy_eV_per_atom": -0.771, "structure_is_by_analogy": true}, {"formula": "Sc5Sn3", "space_group": "P6_3/mcm", "share_of_atoms": 0.296, "formation_energy_eV_per_atom": -0.753, "structure_is_from": "the Materials Project"}], "energy_above_that_mixture_meV_per_atom": 21}, "structure": {"cell": {"a": 14.335, "b": 7.375, "c": 7.302}, "sites": [["Sc", "4a", 0, 0, 0], ["Sc", "16g", 0.1249, 0.1715, 0.3281], ["Sn", "8d", 0.2132, 0, 0], ["Si", "8f", 0, 0.1267, 0.6267]], "relaxed_in": "r²SCAN", "before_relaxation": {"source": "a calculated one from the Alexandria database", "space_group": "Cmce", "cell": {"a": 14.376, "b": 7.363, "c": 7.284}, "sites": [["Sc", "4a", 0, 0, 0], ["Sc", "16g", 0.1242, 0.1737, 0.3265], ["Sn", "8d", 0.2149, 0, 0], ["Si", "8f", 0, 0.1256, 0.626]]}}, "notes_on_the_results": {"notes": ["No lower state came from starting with parallel spins."]}, "run_times": {"relaxation_and_ground_state": ["The learned potential PET-MAD, first guess at the structure, which DFT may not use (18 atoms): 10 s on 4 vCPUs (AMD EPYC).", "r²SCAN single point, 2 runs (18 atoms): 19 s (90 k-points, light settings) and 34 s (36 k-points, spin-polarised) on 4 vCPUs (AMD EPYC).", "r²SCAN single point, 3 runs (18 atoms): from 11 s (90 k-points, spin-polarised, light settings) to 16 s (256 k-points) on 16 vCPUs (AMD EPYC), summing to 38 s.", "r²SCAN relaxation (18 atoms, 96 k-points, 5 steps): 15 s on 16 vCPUs (AMD EPYC).", "r²SCAN single point with band energies (18 atoms, 128 k-points, bands at 127 k-points): 20 s on 16 vCPUs (AMD EPYC).", "r²SCAN single point with density of states (18 atoms, 48 k-points, 384-point k-mesh for the density of states): 16 s on 16 vCPUs (AMD EPYC).", "r²SCAN+SOC single point with density of states (18 atoms, 48 k-points, 384-point k-mesh for the density of states): 44 s on 16 vCPUs (AMD EPYC).", "Together these used 40 vCPU-minutes."]}}